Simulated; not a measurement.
{"formula": "Hg3CdS4", "space_group": "I-42m", "property": "core-level binding energy in X-ray photoemission", "of": {"line": "Hg 4f7/2"}, "method": {"name": "HSE06 without the valence electrons' spin–orbit coupling, with a core electron taken out of one atom in a supercell of 64 atoms, and the valence electrons relaxed (ΔSCF)", "program": "dft", "known_error": "In our tests without moments, this calculation in HSE06 put 15 measured lines of elements past Ti too low by 0.4 to 2.8 eV, so only differences between one element's crystals should be set against measurements."}, "notes": ["The hole leaves the supercell charged. The DFT code adds 0.18 eV for its periodic images, with the electrons' permittivity of 9.5 to 9.6 that it gives in r²SCAN.", "Counted from the valence band's top, an energy tells as much of that top as of the atom's charge, and a spectrum that is counted from the Fermi level would lie higher.", "The sites of Hg are numbered as the structure lists them, and a value without a site is the mean over its atoms.", "The energies are the calculation's own, with no measured line to set their scale. In the supercell, the DFT code's search for a lower state of the electrons was off. Satellites, vibrations and surfaces are left out.", "The remaining notes are on the crystal's structure and ground state.", "The ground state's two gaps alone don't show whether spin–orbit coupling has inverted the bands."], "caution": "The crystal's structure or ground state is in some doubt; see the notes after the results.", "values": {"binding_energy_from_the_valence_band_top_eV": 97.9, "binding_energy_from_the_valence_band_top_by_site_eV": {"Hg1": 97.9, "Hg2": 97.9}, "counted_from": "the valence band's top"}, "structure": {"cell": {"a": 5.883, "c": 11.767}, "sites": [["Hg", "2a", 0, 0, 0], ["Hg", "4d", 0, 0.5, 0.25], ["Cd", "2b", 0, 0, 0.5], ["S", "8i", 0.2484, 0.2484, 0.3758]], "relaxed_in": "r²SCAN+rVV10", "starting_structure": "a calculated one from the Alexandria database"}, "ground_state": {"method": "r²SCAN+rVV10", "program": "dft", "energy_above_hull_meV_per_atom": 35, "magnetic_order": "none"}, "notes_on_the_results": {"notes": ["The same calculation in plain r²SCAN gives a mean of 99.27 eV. Part of that difference is the core's own, and alike in all of the element's crystals.", "The remaining notes are on the crystal's structure and ground state.", "In r²SCAN+rVV10, a gap as narrow as this crystal's is often half the real one, or less."]}, "run_times": {"this_property": ["HSE06 single point (8 atoms, 72 k-points): 23 s on 16 vCPUs (AMD EPYC).", "r²SCAN DFPT permittivity and Born charges with their ground state (8 atoms, 147 k-points, 9×9×9 k-mesh for the density and further k-points of its own for the field's response): 63 s on 16 vCPUs (AMD EPYC).", "pydefect, image-charge correction: 2 s on 4 vCPUs (Intel Xeon).", "HSE06 ΔSCF core-level binding energy from a ground state and a spin-polarised core-hole run, 2 runs (64 atoms, 9 k-points): 31 to 37 min each on 32 vCPUs (Intel Xeon).", "r²SCAN+rVV10 single point (8 atoms, 72 k-points): 5 s on 4 vCPUs (AMD EPYC).", "r²SCAN single point (8 atoms, 72 k-points): 10 s on 4 vCPUs (AMD EPYC).", "r²SCAN ΔSCF core-level binding energy from a ground state and a spin-polarised core-hole run, 2 runs (64 atoms, 9 k-points): 2.3 to 2.9 min each on 16 vCPUs (AMD EPYC).", "Together these used 38 vCPU-hours."]}}